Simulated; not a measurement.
{"material": "amorphous Ge₂₈Sb₁₆Te₂₉Se₂₇", "family": "selector and phase-change alloys", "design": {"base": "Ge", "second": "Sb", "second_percent": 16, "third": "Te", "third_percent": 29, "fourth": "Se", "fourth_percent": 27}, "nominal_atomic_percent": {"Ge": 28.0, "Sb": 16.0, "Se": 27.0, "Te": 29.0}, "method": "One cell of this glass, which learned potentials quenched from the melt and DFT then relaxed. One cell's values scatter about the glass's. The melts were cooled under a load, which was chosen to bring six trial glasses near their measured densities. So fast a quench leaves more disorder than a real glass has, and the composition may really crystallise or unmix. VASP then calculated the cells in r²SCAN+rVV10 at one k-point, without spin. A learned potential proposes how the ions follow a strain or a field, and directions in which it slides are pinned. That can leave one cell's modulus a fifth too high. The moduli are Voigt's averages, an upper bound. Neighbours are counted within 0.4 Å of the sum of their covalent radii but not across four-membered rings, and their means are over the atoms. The mean bond length averages each kind of bond's median. The formation energy is from the elements' crystals and molecules, with no correction. The electrons' responses are plain r²SCAN's. The spectrum is of independent electrons on a finer mesh, with the empty bands raised by HSE06's shift. Tauc's line is fitted where α is 100,000 to 400,000 per cm. The index is at 1550 nm, from that spectrum alone. The index leaves out the defects' absorption, below the Tauc gap or under 0.25 eV in r²SCAN. A nearly gapless cell's index can be a fifth from the others'.", "check_against_measurements": {"summary": "Against measurements on chalcogenide films and glasses, this method's mean error, and its root-mean-square error in a change, were: density 3% low and 4% (32 cases, and 1 with no value); Young's modulus 14% low and 20% (32 cases); index 7% high and 11% (18 cases); dielectric constant κ 4% high and 24% (8 cases, and 2 with no value); Tauc gap 22% low and 29% (27 cases). Over amorphous materials of all sorts, they were 1% high and 2% for 50 bond lengths, and 1% high and 13% for 53 coordination numbers. Between like materials the Tauc gap did no better than predicting no change. There were too few cases to judge dielectric constant κ. No formation energy or thermal conductivity was compared.", "properties": {"density": {"bar": "met", "least_change_taken_as_resolved": "10%"}, "Young's modulus": {"bar": "missed, with an error in a change of 20%, against a bar of 13% and 44% for predicting no change", "least_change_taken_as_resolved": "22%"}, "refractive index": {"bar": "missed, with an error in a change of 11%, against a bar of 3.5% and 22% for predicting no change", "least_change_taken_as_resolved": "13%"}, "mean bond length": {"bar": "missed, with an error in a change of 2.7% among films, against a bar of 2% and 22% for predicting no change", "least_change_taken_as_resolved": "4%"}, "mean coordination number": {"bar": "missed, with an error in a change of 13% (15% among films), against a bar of 10% and 69% for predicting no change", "least_change_taken_as_resolved": "17%"}}, "failed": {"Tauc gap, between like materials": "an error in a change of 29%, against a bar of 9% and 24% for predicting no change"}}, "atoms_in_the_cell": {"Ge": 28, "Sb": 16, "Se": 27, "Te": 29}, "density_g_per_cm3": 5.224, "youngs_modulus_gpa": 23.019, "mean_coordination": 2.78, "mean_bond_length_angstrom": 2.653, "formation_energy_ev_per_atom": -0.069, "static_dielectric_constant": 24.111, "refractive_index": 3.95, "tauc_gap_ev": 0.888, "bulk_modulus_gpa": 16.46, "shear_modulus_gpa": 9.085, "electronic_dielectric_constant": 13.439, "hse06_gap_between_levels_at_gamma_ev": 0.904, "failures": [], "structure_from_the_learned_potential": {"cubic_cell_side_angstrom": 14.417, "positions_angstrom": {"Ge": [[0.911, 2.716, 14.047], [11.923, 4.101, 13.444], [6.602, 10.411, 1.06], [2.775, 1.919, 11.084], [3.173, 8.469, 0.315], [0.375, 7.075, 5.922], [2.421, 13.416, 8.916], [5.714, 0.112, 10.326], [9.882, 11.84, 3.401], [11.233, 9.662, 0.612], [3.593, 9.883, 12.532], [11.366, 1.072, 5.012], [10.12, 7.367, 0.154], [7.241, 9.216, 12.391], [1.382, 5.503, 11.034], [12.294, 3.011, 11.167], [3.149, 9.623, 6.971], [7.03, 8.132, 6.511], [9.389, 14.333, 6.017], [10.0, 8.617, 4.115], [3.493, 6.026, 5.123], [4.293, 6.36, 1.5], [1.362, 8.94, 9.053], [3.717, 2.959, 8.911], [3.251, 11.904, 1.345], [5.533, 8.662, 9.472], [12.953, 7.559, 11.633], [6.98, 4.753, 4.471]], "Sb": [[8.372, 5.232, 11.965], [12.239, 10.049, 9.556], [14.085, 3.965, 4.595], [12.689, 13.416, 11.68], [13.582, 10.019, 13.769], [11.258, 14.098, 0.827], [6.424, 11.75, 7.986], [3.82, 2.679, 3.236], [0.417, 0.15, 2.721], [3.459, 13.035, 5.072], [10.482, 5.848, 5.911], [12.317, 12.162, 7.562], [7.575, 1.787, 3.101], [9.045, 1.151, 10.076], [4.552, 2.389, 13.529], [6.153, 14.394, 13.947]], "Se": [[2.081, 8.355, 4.899], [9.687, 6.359, 3.454], [3.087, 5.289, 9.441], [5.617, 11.09, 13.218], [10.411, 8.427, 6.446], [2.248, 11.794, 13.669], [2.588, 1.41, 0.696], [1.61, 12.155, 3.157], [1.165, 4.881, 6.539], [1.183, 7.862, 11.413], [7.737, 9.16, 8.758], [5.463, 7.59, 11.533], [0.506, 1.664, 11.968], [12.716, 13.732, 4.085], [7.824, 13.845, 4.276], [8.229, 0.945, 0.725], [13.142, 6.506, 4.328], [7.216, 8.162, 0.229], [0.228, 10.958, 10.0], [6.612, 2.247, 10.861], [4.43, 10.8, 9.475], [8.189, 10.022, 3.639], [4.733, 7.48, 7.535], [4.231, 9.815, 2.087], [3.758, 14.141, 11.644], [10.939, 0.564, 12.788], [13.799, 8.128, 7.77]], "Te": [[10.868, 11.243, 11.68], [8.151, 1.631, 7.447], [4.939, 3.426, 5.741], [10.234, 2.777, 3.39], [2.012, 5.019, 13.522], [12.885, 6.454, 14.16], [1.373, 1.537, 8.587], [12.583, 2.658, 6.647], [9.578, 11.785, 0.564], [13.384, 5.214, 10.074], [9.639, 11.855, 6.726], [2.257, 5.061, 2.727], [4.809, 14.284, 7.802], [5.092, 13.611, 2.049], [1.383, 12.17, 6.699], [7.794, 5.528, 6.973], [11.95, 0.09, 9.065], [5.727, 7.088, 3.671], [10.019, 4.066, 9.972], [5.181, 10.753, 5.384], [13.14, 2.766, 1.038], [1.774, 1.485, 4.867], [9.891, 7.619, 11.857], [0.752, 8.711, 1.388], [13.722, 12.818, 0.234], [5.879, 4.347, 0.746], [9.481, 4.092, 14.276], [7.684, 12.878, 10.608], [12.074, 9.839, 3.137]]}}, "structure_relaxed_by_dft": {"cubic_cell_side_angstrom": 14.612, "positions_angstrom": {"Ge": [[1.033, 2.794, 14.175], [12.14, 4.135, 13.689], [6.477, 10.482, 1.033], [2.816, 2.092, 11.205], [3.119, 8.655, 0.285], [0.465, 7.089, 6.117], [2.363, 13.724, 9.079], [5.772, 0.136, 10.408], [9.993, 11.952, 3.543], [11.505, 9.8, 0.771], [3.356, 10.195, 12.82], [11.473, 1.057, 5.004], [10.512, 7.405, 0.346], [7.135, 9.211, 12.581], [1.308, 5.631, 11.201], [12.434, 3.101, 11.352], [3.212, 9.685, 7.021], [7.234, 8.338, 6.615], [9.553, 14.399, 6.01], [10.246, 8.71, 4.22], [3.583, 6.121, 5.026], [4.823, 6.65, 1.048], [1.489, 9.122, 9.323], [3.691, 3.144, 8.996], [3.278, 12.214, 1.381], [5.568, 8.846, 9.562], [13.113, 7.719, 11.977], [7.088, 4.961, 4.388]], "Sb": [[8.539, 5.258, 12.324], [12.362, 10.051, 9.759], [14.366, 4.062, 4.562], [12.815, 13.555, 11.711], [13.791, 10.316, 14.056], [11.43, 14.294, 0.744], [6.439, 11.93, 8.05], [3.817, 2.79, 3.253], [0.429, 0.233, 2.804], [3.364, 13.236, 5.14], [10.629, 5.932, 6.154], [12.462, 12.056, 7.659], [7.595, 1.547, 2.833], [9.138, 1.123, 10.083], [4.845, 2.514, 13.897], [6.108, 14.498, 14.156]], "Se": [[2.148, 8.359, 4.985], [9.949, 6.41, 3.645], [2.94, 5.451, 9.517], [5.59, 11.174, 13.36], [10.507, 8.544, 6.595], [2.31, 12.206, 13.854], [2.736, 1.465, 0.581], [1.583, 12.408, 3.188], [1.167, 4.84, 6.622], [1.182, 7.975, 11.649], [7.803, 9.391, 8.939], [5.404, 7.669, 11.566], [0.547, 1.789, 12.077], [12.842, 13.951, 4.009], [8.061, 13.766, 4.253], [8.371, 0.641, 0.547], [13.356, 6.606, 4.568], [6.973, 8.091, 0.255], [0.141, 11.055, 10.186], [6.794, 2.241, 10.86], [4.469, 10.978, 9.571], [8.412, 10.007, 3.565], [4.834, 7.667, 7.609], [4.138, 10.039, 2.045], [3.786, 14.485, 11.714], [11.089, 0.525, 12.864], [14.193, 8.211, 7.974]], "Te": [[10.982, 11.404, 11.784], [8.263, 1.534, 7.417], [5.144, 3.464, 5.653], [10.166, 2.714, 3.436], [2.076, 5.123, 13.655], [13.148, 6.487, 14.468], [1.397, 1.704, 8.713], [12.699, 2.691, 6.574], [9.841, 11.912, 0.643], [13.443, 5.402, 10.36], [9.747, 11.948, 6.875], [2.309, 5.155, 2.753], [4.779, 14.467, 7.918], [5.128, 13.966, 2.148], [1.357, 12.439, 6.867], [7.858, 5.661, 6.996], [12.154, 14.485, 9.04], [5.688, 7.249, 3.638], [10.082, 4.103, 10.233], [5.161, 10.932, 5.458], [13.472, 2.795, 1.016], [1.752, 1.509, 4.974], [10.059, 7.657, 12.25], [0.706, 8.961, 1.398], [13.94, 13.102, 0.216], [6.255, 3.944, 1.282], [9.69, 4.06, 14.567], [7.722, 13.062, 10.682], [12.364, 9.88, 3.29]]}}, "run_times": ["melt and quench on a learned NEP in LAMMPS, and an anneal on PET-MAD-S 1.6, 6 runs (100 atoms): 1,199 to 1,270 s each on 4 vCPUs (AMD EPYC).", "r²SCAN+rVV10 relaxation in VASP, 6 runs (100 atoms): 314 to 1,078 s each on 16 vCPUs (AMD EPYC, Intel Xeon).", "r²SCAN response to a field in VASP, with no result: 4,849 s on 16 vCPUs (AMD EPYC).", "r²SCAN+rVV10 elastic constants in VASP, 6 runs (100 atoms): 660 to 1,376 s each on 16 vCPUs (AMD EPYC, Intel Xeon).", "HSE06 levels in VASP, 4 runs (100 atoms): 182 to 244 s each on 16 vCPUs (AMD EPYC, Intel Xeon).", "r²SCAN optical spectrum in VASP, 4 runs (100 atoms): 406 to 641 s each on 16 vCPUs (AMD EPYC, Intel Xeon).", "r²SCAN response to a field in VASP, 3 runs (100 atoms): 1,670 to 3,053 s each on 16 vCPUs (AMD EPYC, Intel Xeon).", "r²SCAN+rVV10 force constants in VASP, 3 runs (100 atoms): 435 to 789 s each on 16 vCPUs (AMD EPYC, Intel Xeon)."]}